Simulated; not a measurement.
{"series": "Loss of NEt2 from Zr(NEt2)Z3 as a radical, in the gas", "what_changes": "the ligand Z, which stays", "about": "These values are gathered from the members' own records, and the series may have further members that aren't given here. A pair of members is compared in the methods that have both. The methods disagree on it if two put it in opposite orders, each by more than any stated margin, and it's otherwise too close to tell if one is within that margin. Signs are counted likewise. A percentage is null where the mean size is within the margin. Agreement between methods doesn't show that they're right.", "quantities": [{"quantity": "the reaction's enthalpy at 298 K, in kJ/mol", "methods_and_checks": ["Single points, in Gaussian bases, on PBE0-D3(BJ) structures, with shared vibrational and spin–orbit terms. CCSD(T) is in a triple-zeta basis, with MP2's correction to quadruple zeta. A member may never have been made. The check that follows covers only the members that are marked as within it. On 30 measured transition metals' bond enthalpies (nearly all to F, Cl or methyl, and none of them to Zr or Hf), ωB97M-V is off by a mean of 18 kJ/mol (4.8%), and passes the marks that were set beforehand."], "members": [{"member": "ZrCl3(NEt2) (Z = Cl)", "ωB97M-V": 371.6, "PBE0-D3(BJ)": 365.8, "r²SCAN-D4": 357.9, "ωB97M(2)": 382.5, "CCSD(T)": 385.3}, {"member": "Zr(NMe2)3(NEt2) (Z = NMe2, dimethylamido)", "ωB97M-V": 369.6, "PBE0-D3(BJ)": 351.0, "r²SCAN-D4": 339.6, "ωB97M(2)": 372.4, "CCSD(T)": 373.5}, {"member": "Zr(NEt2)4 (Z = NEt2, diethylamido)", "ωB97M-V": 371.0, "PBE0-D3(BJ)": 352.5, "r²SCAN-D4": 336.9, "ωB97M(2)": 371.9}, {"member": "Zr(NEt2)(OMe)3 (Z = OMe, methoxo)", "ωB97M-V": 351.5, "PBE0-D3(BJ)": 337.9, "r²SCAN-D4": 327.9, "ωB97M(2)": 354.5, "CCSD(T)": 359.0}], "agreement": {"margin": 4.0, "all methods": {"on_each_member's_sign": {"agree": 4, "disagree": 0}, "on_each_pair's_order": {"agree": 3, "disagree": 0, "too_close_to_tell": 3}}, "PBE0-D3(BJ) against ωB97M-V": {"on_each_member's_sign": {"agree": 4, "disagree": 0}, "on_each_pair's_order": {"agree": 3, "disagree": 0, "too_close_to_tell": 3}, "mean_difference": -14.1, "mean_absolute_difference_as_percent_of_the_mean_size": 3.9, "mean_absolute_difference_in_changes_between_members_as_percent_of_their_mean_size": 70.2}, "r²SCAN-D4 against ωB97M-V": {"on_each_member's_sign": {"agree": 4, "disagree": 0}, "on_each_pair's_order": {"agree": 3, "disagree": 0, "too_close_to_tell": 3}, "mean_difference": -25.4, "mean_absolute_difference_as_percent_of_the_mean_size": 6.9, "mean_absolute_difference_in_changes_between_members_as_percent_of_their_mean_size": 109.6}, "ωB97M(2) against ωB97M-V": {"on_each_member's_sign": {"agree": 4, "disagree": 0}, "on_each_pair's_order": {"agree": 3, "disagree": 0, "too_close_to_tell": 3}, "mean_difference": 4.4, "mean_absolute_difference_as_percent_of_the_mean_size": 1.2, "mean_absolute_difference_in_changes_between_members_as_percent_of_their_mean_size": 48.9}, "CCSD(T) against ωB97M-V": {"on_each_member's_sign": {"agree": 3, "disagree": 0}, "on_each_pair's_order": {"agree": 2, "disagree": 0, "too_close_to_tell": 1}, "mean_difference": 8.37, "mean_absolute_difference_as_percent_of_the_mean_size": 2.3, "mean_absolute_difference_in_changes_between_members_as_percent_of_their_mean_size": 48.8}}}, {"quantity": "the length of the bond that breaks, in Å", "methods_and_checks": ["Relaxed in PBE0-D3(BJ), in the DFT code. On 33 measured gas-phase bond lengths, PBE0-D3(BJ) is off by a mean of 0.009 Å (0.5%), and passes the marks that were set beforehand."], "members": [{"member": "ZrCl3(NEt2) (Z = Cl)", "PBE0-D3(BJ)": 1.967}, {"member": "Zr(NMe2)3(NEt2) (Z = NMe2, dimethylamido)", "PBE0-D3(BJ)": 2.051}, {"member": "Zr(NEt2)4 (Z = NEt2, diethylamido)", "PBE0-D3(BJ)": 2.067}, {"member": "Zr(NEt2)(OMe)3 (Z = OMe, methoxo)", "PBE0-D3(BJ)": 2.046}]}]}